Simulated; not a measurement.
{"formula": "MgPd2Si2", "space_group": "Fmmm", "property": "optical response and colour of a metal", "method": {"name": "r²SCAN", "program": "dft", "known_error": "In our tests on 21 metals, its reflectance near 633 nm missed the measured one by 4 percentage points in the median, but by 19 to 28 in copper, TiN and AuAl₂, and in an earlier test by 38 in VN."}, "notes": ["The spectrum is that of independent particles, without local fields or spin–orbit coupling. The free electrons' damping isn't calculated, but taken as 0.1 eV. The transitions between bands are smeared by 0.1 eV, and their lifetimes, which would smooth peaks and dips, are left out.", "A reflectance is a flat surface's at normal incidence, and the colour is that of its mirror reflection in daylight. They and ε are means over polarisations. The film is free-standing and has that mean ε, and the sunlight is AM1.5G. The sphere is far smaller than the wavelength, and a value for a range is a mean over photon energy. The dip is the lowest clear local minimum from 390 to 750 nm, and its place is only rough.", "The lowest plasmon is taken as the first energy at which ε₁ rises through zero with an ε₂ under 2, or under 5 if that zero is sharp. The strongest peak of energy loss can lie far higher. Over 8 eV ε₁ often grazes zero, so the plasmon can be many eV wide, and another zero could have counted. Its energy hasn't been tested against measurement."], "values": {"unscreened_plasma_energy_of_free_electrons_eV": 5.22, "least_unscreened_plasma_energy_over_polarisations_eV": 4.47, "polarisation_of_plasmon_and_onset": "along b", "lowest_plasmon_eV": 17.52, "interband_onset_eV": null, "reflectance_percent": {"450 nm": 55, "550 nm": 66, "633 nm": 64, "650 nm": 62}, "permittivity_at_633_nm": {"ε1": -8.0, "ε2": 25}, "dip_in_reflectance": {"wavelength_nm": 740, "reflectance_percent": 59}, "interband_ε2": {"0.5 eV": 34, "0.75 eV": 34, "1 eV": 33, "1.25 eV": 29, "1.5 eV": 26, "2 eV": 24, "3 eV": 7.4, "5 eV": 6.2}, "plasmonic_quality_−ε1/ε2_at_633_nm": 0.32, "colour_CIELAB": {"L*": 84, "a*": -4, "b*": 8, "C*": 9}, "sunlight_absorbed_by_an_opaque_piece_percent": 37, "daylight_through_a_10_nm_film_percent": 23, "width_of_hyperbolic_range_eV": 0.0, "absorption_of_a_small_sphere_in_water_um2_per_um3": {"400 to 700 nm": 19, "700 to 1350 nm": 5.2}, "mean_interband_ε2_from_800_to_2500_nm": 31}, "structure": {"cell": {"a": 5.63, "b": 5.983, "c": 9.698}, "sites": [["Mg", "4a", 0, 0, 0], ["Pd", "8f", 0.25, 0.25, 0.25], ["Si", "8i", 0, 0, 0.3834]], "relaxed_in": "r²SCAN", "starting_structure": "a calculated one from the Alexandria database"}, "ground_state": {"method": "r²SCAN", "program": "dft", "energy_above_hull_meV_per_atom": 67, "magnetic_order": "none"}, "notes_on_the_results": {"notes": ["The free electrons' plasma energy is 5.22 eV (4.5 along a, 5.8 along b and 5.3 along c). The plasmon is given for light polarised along b, where the crystal conducts best. That polarisation's ε₁ first rises through zero at 3.19 eV, but with an ε₂ of 7.6 that is too damped to count as a plasmon. The lowest zero that is sharp, or has little loss, is the plasmon at 17.52 eV.", "Up to 8 eV, the mean ε₂ of the transitions between bands has a local peak of 9.7 at 4.0 eV. For light polarised along b, the ε₂ of the transitions between bands is already over 1 at 0.3 eV, the lowest energy that is looked at, so no onset is given. A clear window, in which it stays under 1 just above the plasmon, is looked for only where the plasmon lies under 5 eV.", "At 633 nm, by axis, ε is 3.6 + 23i along a, −8.3 + 24i along b and −19 + 29i along c. Depending on the polarisation, it reflects 54% along a, 64% along b and 73% along c, a contrast of 19 points.", "The absorption of a small sphere of it in water has no strong, clear peak between 0.5 and 5 eV, but rises to 78 μm² per μm³ by 5 eV. The sphere's plasmon needs ε₁ near −3.5 and a small ε₂.", "From 2.72 eV to 3.69 eV, ε₁ is negative for one polarisation and positive for another, and that is the widest of several such stretches. But to count as hyperbolic it has to be larger in size than ε₂ in both, and no such range is 0.05 eV wide. Within that stretch it comes nearest at 3.24 eV, where ε is 5.1 + 11i along a, 0.46 + 8.1i along b and −5.1 + 5.1i along c."]}, "run_times": {"this_property": ["r²SCAN single point with independent-particle optics (5 atoms, 768 k-points, 384-point k-mesh for the optics, 65 bands, k·p interpolation between the k-points): 49 s on 4 vCPUs (AMD EPYC)."]}}